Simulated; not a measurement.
{"formula": "Ca4(CN2)N2", "space_group": "Pnma", "property": "infrared spectrum", "method": {"name": "r²SCAN, from the harmonic vibrations at Γ and the Born charges", "program": "dft", "known_error": "In our tests of r²SCAN on 200 measured infrared and Raman lines of 41 crystals, half of the frequencies were within 1.6% and nine in ten within 7%, soft ones worst, but no intensity was compared with a measurement."}, "notes": ["By symmetry, the optical modes are 18Ag + 9B1g + 18B2g + 9B3g, seen in Raman spectra alone; 17B1u + 8B2u + 17B3u, seen in infrared spectra alone; and 9Au, seen in neither.", "Only a few kinds of bond are examined in naming a mode's motion, so it may also stretch others.", "The lines are at their harmonic, transverse frequencies. Stability away from Γ wasn't calculated. Intensities are areas, averaged over directions and for a mole of the formula as it's written. A relative one has the largest as 100, and is null where symmetry forbids the line. Brackets give the direction of the field that is absorbed. Only the main shares of the kinetic energy are given.", "The remaining notes are on the crystal's structure and ground state.", "The gap in r²SCAN is typically 20 to 30% too narrow, by our tests."], "values": {"infrared_active_lines": 42, "strongest_line_cm-1": 2050, "its_intensity_km_per_mol": 1947, "total_intensity_km_per_mol": 8741, "highest_polar_longitudinal_frequency_cm-1": 2087, "lines": [{"frequency_cm-1": 62, "symmetry": "Ag", "relative_intensity": null, "raman_active": true, "kinetic_energy": "Ca 79%, N 17%"}, {"frequency_cm-1": 68, "symmetry": "B1g", "relative_intensity": null, "raman_active": true, "kinetic_energy": "Ca 62%, N 37%"}, {"frequency_cm-1": 68, "symmetry": "B1u (∥ c)", "relative_intensity": 3, "raman_active": false, "kinetic_energy": "Ca 56%, N 34%"}, {"frequency_cm-1": 73, "symmetry": "Au", "relative_intensity": null, "raman_active": false, "kinetic_energy": "Ca 65%, N 34%"}, {"frequency_cm-1": 91, "symmetry": "B3g", "relative_intensity": null, "raman_active": true, "kinetic_energy": "Ca 60%, N 39%"}, {"frequency_cm-1": 94, "symmetry": "B2g", "relative_intensity": null, "raman_active": true, "kinetic_energy": "Ca 59%, N 33%"}, {"frequency_cm-1": 97, "symmetry": "Ag", "relative_intensity": null, "raman_active": true, "kinetic_energy": "Ca 61%, N 32%"}, {"frequency_cm-1": 104, "symmetry": "B3u (∥ a)", "relative_intensity": 0, "raman_active": false, "kinetic_energy": "Ca 73%, N 26%"}, {"frequency_cm-1": 110, "symmetry": "Au", "relative_intensity": null, "raman_active": false, "kinetic_energy": "Ca 57%, N 37%"}, {"frequency_cm-1": 115, "symmetry": "B1g", "relative_intensity": null, "raman_active": true, "kinetic_energy": "N 74%"}, {"frequency_cm-1": 115, "symmetry": "B2u (∥ b)", "relative_intensity": 0, "raman_active": false, "kinetic_energy": "N 96%", "motion": "turns CN₂ groups"}, {"frequency_cm-1": 118, "symmetry": "B3g", "relative_intensity": null, "raman_active": true, "kinetic_energy": "N 54%, Ca 41%"}, {"frequency_cm-1": 123, "symmetry": "Au", "relative_intensity": null, "raman_active": false, "kinetic_energy": "N 62%, Ca 24%"}, {"frequency_cm-1": 128, "symmetry": "B3u (∥ a)", "relative_intensity": 0, "raman_active": false, "kinetic_energy": "Ca 72%, N 26%"}, {"frequency_cm-1": 128, "symmetry": "B3g", "relative_intensity": null, "raman_active": true, "kinetic_energy": "N 61%, C 20%, Ca 18%", "motion": "shifts CN₂ groups"}, {"frequency_cm-1": 132, "symmetry": "B2u (∥ b)", "relative_intensity": 6, "raman_active": false, "kinetic_energy": "Ca 50%, N 37%"}, {"frequency_cm-1": 134, "symmetry": "Au", "relative_intensity": null, "raman_active": false, "kinetic_energy": "N 51%, Ca 42%"}, {"frequency_cm-1": 135, "symmetry": "B3u (∥ a)", "relative_intensity": 3, "raman_active": false, "kinetic_energy": "N 45%, Ca 38%, C 16%", "motion": "shifts CN₂ groups"}, {"frequency_cm-1": 140, "symmetry": "B1u (∥ c)", "relative_intensity": 0, "raman_active": false, "kinetic_energy": "Ca 79%, N 18%"}, {"frequency_cm-1": 144, "symmetry": "B2g", "relative_intensity": null, "raman_active": true, "kinetic_energy": "Ca 69%, N 27%"}, {"frequency_cm-1": 144, "symmetry": "B1g", "relative_intensity": null, "raman_active": true, "kinetic_energy": "N 60%, Ca 25%"}, {"frequency_cm-1": 144, "symmetry": "Ag", "relative_intensity": null, "raman_active": true, "kinetic_energy": "Ca 74%, N 24%"}, {"frequency_cm-1": 151, "symmetry": "B2u (∥ b)", "relative_intensity": 6, "raman_active": false, "kinetic_energy": "Ca 62%, N 28%"}, {"frequency_cm-1": 153, "symmetry": "B1u (∥ c)", "relative_intensity": 1, "raman_active": false, "kinetic_energy": "Ca 77%, N 20%"}, {"frequency_cm-1": 156, "symmetry": "B3g", "relative_intensity": null, "raman_active": true, "kinetic_energy": "Ca 60%, N 38%"}, {"frequency_cm-1": 158, "symmetry": "B1g", "relative_intensity": null, "raman_active": true, "kinetic_energy": "Ca 84%, N 16%"}, {"frequency_cm-1": 158, "symmetry": "B2g", "relative_intensity": null, "raman_active": true, "kinetic_energy": "Ca 88%"}, {"frequency_cm-1": 160, "symmetry": "Ag", "relative_intensity": null, "raman_active": true, "kinetic_energy": "Ca 46%, N 41%"}, {"frequency_cm-1": 166, "symmetry": "B1g", "relative_intensity": null, "raman_active": true, "kinetic_energy": "Ca 92%"}, {"frequency_cm-1": 172, "symmetry": "B3g", "relative_intensity": null, "raman_active": true, "kinetic_energy": "Ca 92%"}, {"frequency_cm-1": 174, "symmetry": "B2u (∥ b)", "relative_intensity": 0, "raman_active": false, "kinetic_energy": "Ca 93%"}, {"frequency_cm-1": 176, "symmetry": "B2g", "relative_intensity": null, "raman_active": true, "kinetic_energy": "Ca 48%, N 39%"}, {"frequency_cm-1": 176, "symmetry": "B3u (∥ a)", "relative_intensity": 3, "raman_active": false, "kinetic_energy": "Ca 91%"}, {"frequency_cm-1": 178, "symmetry": "Au", "relative_intensity": null, "raman_active": false, "kinetic_energy": "Ca 88%"}, {"frequency_cm-1": 180, "symmetry": "B1u (∥ c)", "relative_intensity": 10, "raman_active": false, "kinetic_energy": "Ca 59%, N 34%"}, {"frequency_cm-1": 182, "symmetry": "B2u (∥ b)", "relative_intensity": 3, "raman_active": false, "kinetic_energy": "Ca 88%"}, {"frequency_cm-1": 186, "symmetry": "Au", "relative_intensity": null, "raman_active": false, "kinetic_energy": "Ca 90%"}, {"frequency_cm-1": 187, "symmetry": "B3g", "relative_intensity": null, "raman_active": true, "kinetic_energy": "Ca 97%"}, {"frequency_cm-1": 187, "symmetry": "B2g", "relative_intensity": null, "raman_active": true, "kinetic_energy": "Ca 90%"}, {"frequency_cm-1": 191, "symmetry": "B1g", "relative_intensity": null, "raman_active": true, "kinetic_energy": "Ca 92%"}, {"frequency_cm-1": 192, "symmetry": "Ag", "relative_intensity": null, "raman_active": true, "kinetic_energy": "Ca 76%, N 20%"}, {"frequency_cm-1": 196, "symmetry": "B3u (∥ a)", "relative_intensity": 8, "raman_active": false, "kinetic_energy": "Ca 65%, N 27%"}, {"frequency_cm-1": 198, "symmetry": "B2g", "relative_intensity": null, "raman_active": true, "kinetic_energy": "Ca 79%, N 18%"}, {"frequency_cm-1": 207, "symmetry": "Ag", "relative_intensity": null, "raman_active": true, "kinetic_energy": "N 62%, Ca 23%"}, {"frequency_cm-1": 208, "symmetry": "B1u (∥ c)", "relative_intensity": 0, "raman_active": false, "kinetic_energy": "N 47%, Ca 39%"}, {"frequency_cm-1": 211, "symmetry": "B3u (∥ a)", "relative_intensity": 12, "raman_active": false, "kinetic_energy": "Ca 46%, N 43%"}, {"frequency_cm-1": 230, "symmetry": "B1u (∥ c)", "relative_intensity": 4, "raman_active": false, "kinetic_energy": "Ca 83%, N 17%"}, {"frequency_cm-1": 231, "symmetry": "Ag", "relative_intensity": null, "raman_active": true, "kinetic_energy": "Ca 84%"}, {"frequency_cm-1": 233, "symmetry": "B2g", "relative_intensity": null, "raman_active": true, "kinetic_energy": "N 67%, C 17%, Ca 16%"}, {"frequency_cm-1": 234, "symmetry": "Ag", "relative_intensity": null, "raman_active": true, "kinetic_energy": "Ca 92%"}, {"frequency_cm-1": 235, "symmetry": "B3u (∥ a)", "relative_intensity": 0, "raman_active": false, "kinetic_energy": "Ca 66%, N 33%"}, {"frequency_cm-1": 251, "symmetry": "B1u (∥ c)", "relative_intensity": 0, "raman_active": false, "kinetic_energy": "Ca 69%, N 28%"}, {"frequency_cm-1": 259, "symmetry": "B2g", "relative_intensity": null, "raman_active": true, "kinetic_energy": "Ca 84%"}, {"frequency_cm-1": 270, "symmetry": "B2g", "relative_intensity": null, "raman_active": true, "kinetic_energy": "Ca 81%, N 19%"}, {"frequency_cm-1": 274, "symmetry": "B1u (∥ c)", "relative_intensity": 0, "raman_active": false, "kinetic_energy": "Ca 89%"}, {"frequency_cm-1": 283, "symmetry": "B2g", "relative_intensity": null, "raman_active": true, "kinetic_energy": "Ca 83%, N 17%"}, {"frequency_cm-1": 296, "symmetry": "B3u (∥ a)", "relative_intensity": 2, "raman_active": false, "kinetic_energy": "Ca 66%, N 29%"}, {"frequency_cm-1": 299, "symmetry": "Ag", "relative_intensity": null, "raman_active": true, "kinetic_energy": "Ca 66%, N 31%"}, {"frequency_cm-1": 299, "symmetry": "B1u (∥ c)", "relative_intensity": 0, "raman_active": false, "kinetic_energy": "Ca 48%, N 45%"}, {"frequency_cm-1": 301, "symmetry": "Ag", "relative_intensity": null, "raman_active": true, "kinetic_energy": "Ca 85%"}, {"frequency_cm-1": 302, "symmetry": "B3u (∥ a)", "relative_intensity": 0, "raman_active": false, "kinetic_energy": "Ca 69%, N 30%"}, {"frequency_cm-1": 314, "symmetry": "Ag", "relative_intensity": null, "raman_active": true, "kinetic_energy": "N 48%, Ca 47%"}, {"frequency_cm-1": 320, "symmetry": "B1u (∥ c)", "relative_intensity": 36, "raman_active": false, "kinetic_energy": "N 53%, Ca 44%"}, {"frequency_cm-1": 321, "symmetry": "B2g", "relative_intensity": null, "raman_active": true, "kinetic_energy": "N 56%, Ca 37%"}, {"frequency_cm-1": 335, "symmetry": "Au", "relative_intensity": null, "raman_active": false, "kinetic_energy": "N 87%"}, {"frequency_cm-1": 335, "symmetry": "B3g", "relative_intensity": null, "raman_active": true, "kinetic_energy": "N 87%"}, {"frequency_cm-1": 335, "symmetry": "B1g", "relative_intensity": null, "raman_active": true, "kinetic_energy": "N 88%"}, {"frequency_cm-1": 335, "symmetry": "B3u (∥ a)", "relative_intensity": 0, "raman_active": false, "kinetic_energy": "Ca 76%, N 21%"}, {"frequency_cm-1": 335, "symmetry": "B2u (∥ b)", "relative_intensity": 47, "raman_active": false, "kinetic_energy": "N 88%"}, {"frequency_cm-1": 345, "symmetry": "B1u (∥ c)", "relative_intensity": 14, "raman_active": false, "kinetic_energy": "N 59%, Ca 41%"}, {"frequency_cm-1": 356, "symmetry": "B3u (∥ a)", "relative_intensity": 40, "raman_active": false, "kinetic_energy": "N 72%, Ca 28%"}, {"frequency_cm-1": 358, "symmetry": "Ag", "relative_intensity": null, "raman_active": true, "kinetic_energy": "N 69%, Ca 31%"}, {"frequency_cm-1": 392, "symmetry": "B2u (∥ b)", "relative_intensity": 49, "raman_active": false, "kinetic_energy": "N 80%, Ca 20%"}, {"frequency_cm-1": 393, "symmetry": "Au", "relative_intensity": null, "raman_active": false, "kinetic_energy": "N 80%, Ca 20%"}, {"frequency_cm-1": 397, "symmetry": "B3g", "relative_intensity": null, "raman_active": true, "kinetic_energy": "N 81%, Ca 19%"}, {"frequency_cm-1": 397, "symmetry": "B1g", "relative_intensity": null, "raman_active": true, "kinetic_energy": "N 81%, Ca 19%"}, {"frequency_cm-1": 399, "symmetry": "B2g", "relative_intensity": null, "raman_active": true, "kinetic_energy": "N 89%"}, {"frequency_cm-1": 408, "symmetry": "B3u (∥ a)", "relative_intensity": 22, "raman_active": false, "kinetic_energy": "N 76%, Ca 19%"}, {"frequency_cm-1": 417, "symmetry": "B1u (∥ c)", "relative_intensity": 11, "raman_active": false, "kinetic_energy": "N 81%, Ca 17%"}, {"frequency_cm-1": 430, "symmetry": "Ag", "relative_intensity": null, "raman_active": true, "kinetic_energy": "N 82%, Ca 15%"}, {"frequency_cm-1": 468, "symmetry": "B2g", "relative_intensity": null, "raman_active": true, "kinetic_energy": "N 78%, Ca 19%"}, {"frequency_cm-1": 469, "symmetry": "Ag", "relative_intensity": null, "raman_active": true, "kinetic_energy": "N 89%"}, {"frequency_cm-1": 471, "symmetry": "B1u (∥ c)", "relative_intensity": 9, "raman_active": false, "kinetic_energy": "N 86%"}, {"frequency_cm-1": 479, "symmetry": "Ag", "relative_intensity": null, "raman_active": true, "kinetic_energy": "N 89%"}, {"frequency_cm-1": 483, "symmetry": "B3u (∥ a)", "relative_intensity": 1, "raman_active": false, "kinetic_energy": "N 91%"}, {"frequency_cm-1": 492, "symmetry": "B2g", "relative_intensity": null, "raman_active": true, "kinetic_energy": "N 77%, Ca 22%"}, {"frequency_cm-1": 500, "symmetry": "B3u (∥ a)", "relative_intensity": 9, "raman_active": false, "kinetic_energy": "N 87%"}, {"frequency_cm-1": 525, "symmetry": "B2g", "relative_intensity": null, "raman_active": true, "kinetic_energy": "N 85%"}, {"frequency_cm-1": 528, "symmetry": "B1u (∥ c)", "relative_intensity": 0, "raman_active": false, "kinetic_energy": "N 84%"}, {"frequency_cm-1": 651, "symmetry": "B2u (∥ b)", "relative_intensity": 0, "raman_active": false, "kinetic_energy": "C 70%, N 30%", "motion": "bends CN₂ groups"}, {"frequency_cm-1": 651, "symmetry": "Au", "relative_intensity": null, "raman_active": false, "kinetic_energy": "C 70%, N 30%", "motion": "bends CN₂ groups"}, {"frequency_cm-1": 652, "symmetry": "B1g", "relative_intensity": null, "raman_active": true, "kinetic_energy": "C 70%, N 30%", "motion": "bends CN₂ groups"}, {"frequency_cm-1": 652, "symmetry": "B3g", "relative_intensity": null, "raman_active": true, "kinetic_energy": "C 70%, N 30%", "motion": "bends CN₂ groups"}, {"frequency_cm-1": 671, "symmetry": "B1u (∥ c)", "relative_intensity": 1, "raman_active": false, "kinetic_energy": "C 69%, N 31%", "motion": "bends CN₂ groups"}, {"frequency_cm-1": 671, "symmetry": "B3u (∥ a)", "relative_intensity": 1, "raman_active": false, "kinetic_energy": "C 68%, N 31%", "motion": "bends CN₂ groups"}, {"frequency_cm-1": 673, "symmetry": "Ag", "relative_intensity": null, "raman_active": true, "kinetic_energy": "C 68%, N 32%", "motion": "bends CN₂ groups"}, {"frequency_cm-1": 675, "symmetry": "B2g", "relative_intensity": null, "raman_active": true, "kinetic_energy": "C 67%, N 33%", "motion": "bends CN₂ groups"}, {"frequency_cm-1": 1271, "symmetry": "Ag", "relative_intensity": null, "raman_active": true, "kinetic_energy": "N 100%", "motion": "stretches C–N symmetrically"}, {"frequency_cm-1": 1271, "symmetry": "B3u (∥ a)", "relative_intensity": 0, "raman_active": false, "kinetic_energy": "N 100%", "motion": "stretches C–N symmetrically"}, {"frequency_cm-1": 1271, "symmetry": "B2g", "relative_intensity": null, "raman_active": true, "kinetic_energy": "N 100%", "motion": "stretches C–N symmetrically"}, {"frequency_cm-1": 1272, "symmetry": "B1u (∥ c)", "relative_intensity": 0, "raman_active": false, "kinetic_energy": "N 100%", "motion": "stretches C–N symmetrically"}, {"frequency_cm-1": 2036, "symmetry": "Ag", "relative_intensity": null, "raman_active": true, "kinetic_energy": "C 70%, N 30%", "motion": "stretches C–N antisymmetrically"}, {"frequency_cm-1": 2046, "symmetry": "B1u (∥ c)", "relative_intensity": 45, "raman_active": false, "kinetic_energy": "C 70%, N 30%", "motion": "stretches C–N antisymmetrically"}, {"frequency_cm-1": 2047, "symmetry": "B2g", "relative_intensity": null, "raman_active": true, "kinetic_energy": "C 70%, N 30%", "motion": "stretches C–N antisymmetrically"}, {"frequency_cm-1": 2050, "symmetry": "B3u (∥ a)", "relative_intensity": 100, "raman_active": false, "kinetic_energy": "C 70%, N 30%", "motion": "stretches C–N antisymmetrically"}]}, "structure": {"cell": {"a": 11.414, "b": 3.555, "c": 13.841}, "sites": [["Ca", "4c", 0.1133, 0.25, 0.1718], ["Ca", "4c", 0.1403, 0.25, 0.7605], ["Ca", "4c", 0.3764, 0.25, 0.8845], ["Ca", "4c", 0.3797, 0.25, 0.46], ["C", "4c", 0.3603, 0.25, 0.0873], ["N", "4c", 0.2332, 0.25, 0.3154], ["N", "4c", 0.2672, 0.25, 0.0423], ["N", "4c", 0.4543, 0.25, 0.1318], ["N", "4c", 0.5003, 0.25, 0.6167]], "relaxed_in": "r²SCAN", "starting_structure": "a calculated one from the Materials Project"}, "measured": ["The measured highest infrared-active phonon that isn't an LO mode is 1986 cm⁻¹, by infrared absorption, on a powder in a KBr pellet (Reckeweg and DiSalvo, Zeitschrift für Naturforschung B, 2008).", "A measured frequency includes anharmonicity, which a harmonic one leaves out, and a mode that the measurement doesn't see can lie higher."], "ground_state": {"method": "r²SCAN", "program": "dft", "energy_above_hull_meV_per_atom": 0, "magnetic_order": "none"}, "notes_on_the_results": {"notes": ["The Born charges, as means over directions and each element's atoms, are 2.17 for Ca, 1.19 for C and −2.47 for N. A line's dipole needn't follow from the mean Born charges, since their principal values run from 1.72 to 2.53 for Ca, from −0.36 to 4.23 for C and from −3.50 to −0.86 for N."]}, "run_times": {"this_property": ["r²SCAN DFPT Γ-point phonons, permittivity and Born charges with their ground state (36 atoms, 28 k-points, further k-points of its own for the field's response): 89 s on 16 vCPUs (AMD EPYC)."]}}